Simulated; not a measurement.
{"fragment": "CCN", "formula": "C2N", "face": "Ir(111)", "about": "Part of a survey of atoms and small clusters of C, B, Si and P, some with N or O, which a precursor or co-reactant might leave in the thermal atomic layer deposition of Ir on itself. The slab was cut from the crystal at rev-vdW-DF2's lattice (a = 3.859 Å), and is 11.1 Å thick, with its lowest 67% of atoms held. In rev-vdW-DF2's tests of this slab with Cl, CO and an adatom, a finer k-mesh than the energies' moved an energy of adsorption by up to 0.02 eV (1.0%), a wider cell (where the site was the same) by 0.05 eV (2.3%), and more held layers by 0.06 eV (2.9%), where the percentages are of those energies' mean size.", "method": "Plane-wave PAW DFT. rev-vdW-DF2 made the structures and vibrations, from starts that learned potentials proposed, and r²SCAN+rVV10, optB88-vdW and RPBE are single points on those structures. optB88-vdW is close kin to rev-vdW-DF2, so their agreement shows little, and RPBE has no dispersion, so it binds large fragments too weakly. A star marks what is adsorbed. Each fragment is alone in its cell on a clean face, where a film that grows is crowded and rough. Energies are electronic, with no zero-point energy unless they say so. The slab is Ir96, with its lowest 64 atoms held, in a cell of 1.03 nm² by 27.5 Å, with a dipole correction. Its k-mesh is 2×2 shifted for structures and 3×3 shifted for energies, which are extrapolated from a Gaussian smearing of 0.2 eV. Each energy had a search for lower electronic states. rev-vdW-DF2's also tested for a magnet, and the other methods have spin only where it found one. Free molecules and solids were relaxed in rev-vdW-DF2 too, in cells and meshes of their own, and each method has one cutoff for them and the slab. Atoms count as bonded within 1.22 times the sum of their covalent radii plus 0.1 Å, and hollows of different stacking aren't told apart. Wavenumbers are with the slab held still, so by the reduced mass the stretch of a bond to one of its atoms is too low, by up to about half where that atom is much the lighter.", "search": "The learned potential PET-MAD relaxed 112 starts, which were made by docking it at random sites. It then tried 64 changes to the lowest. Another learned potential relaxed 144 more starts. DFT relaxed 2 of the proposed structures.", "known_errors": ["Against 9 binding energies of H, O and small molecules on Ru, Rh and Ir, derived from measurements, the mean absolute error was 0.33 eV (29% of the mean size) in rev-vdW-DF2, 0.49 (43%) in r²SCAN+rVV10, 0.33 (29%) in optB88-vdW and 0.29 (25%) in RPBE. In rev-vdW-DF2, all of them were too strong. RPBE's error is mostly that of NH₃ and two alkanes, which it binds too weakly or not at all. In rev-vdW-DF2, 7 differences between them of over 0.2 eV (0.61 on average) were 25% off, and 100% had the right sign. So rev-vdW-DF2 missed our pass mark (0.2 eV and 25%, with differences under 50% off and 85% right in sign). Trends between faces are barely tested. No measured case had a halogen, a precursor or a large ligand, or was on Mo or a compound.", "No measured case had B, Si, P, a bare cluster or a C–C scission, and the error in an energy of formation grows with each atom.", "A random 75 early fragments were searched again, about three times as hard and from another seed. In rev-vdW-DF2 that found a state over 0.1 eV lower (3% of a mean formation energy) in 6 of them, by at most 0.8 eV. The larger ones among them had had about 50 to 65 starts on PET-MAD, where later ones have 112."], "first_starts_that_became_something_else_on_PET-MAD": {"CNC*": 2}, "formation_energy_eV": {"reaction": "2 CH4(g) + NH3(g) → CCN* + 5.5 H2(g)", "rev-vdW-DF2": 3.62, "r²SCAN+rVV10": 4.03, "optB88-vdW": 3.55, "RPBE": 4.2, "range": "0.65 eV, 17% of their mean size (0.48 eV without RPBE)", "signs": "agree"}, "in_rev-vdW-DF2": {"bonded": "C to 3 Ir", "bonds_to_the_slab_Å": {"C1–Ir(s)": [2.03, 2.04, 2.04]}, "own_bonds_Å": {"C1–C2": 1.4, "C2–N3": 1.17}, "bader_charge_e": -0.47, "bader_charges_e": {"C1": -0.3, "C2": 0.86, "N3": -1.03}, "work_function_eV": {"clean": 5.75, "with_it": 6.51}, "d_band_centre_of_the_bonded_atoms_when_clean_eV": -2.13, "largest_move_of_a_slab_atom_Å": 0.1, "wavenumbers_cm-1": "68 69 334 347 352 537 542 1120 2164", "poses_and_their_eV_above_it_on_the_structures_mesh": [["C to 3 Ir", 0.0], ["C to 3 Ir", 0.07]], "structure_Å": "C1 0.00 0.00 1.29; C2 0.00 0.00 2.70; N3 0.00 0.00 3.87; Ir(s) -1.42 -0.80 0.08; Ir(s) 1.41 -0.81 0.08; Ir(s) -0.02 1.63 0.08"}, "run_times": ["a search for a fragment's poses with the learned potential PET-MAD (99 atoms): 591 s on 16 vCPUs (AMD EPYC).", "relaxations with a learned potential, and not DFT (99 atoms): 19 s on one shared H100.", "rev-vdW-DF2 relaxation of a slab, 3 runs (96 to 99 atoms): 58 to 152 s each on 16 vCPUs (AMD EPYC, Intel Xeon).", "rev-vdW-DF2 single point on a slab, with a search for lower electronic states, 3 runs (96 to 99 atoms): 30 to 515 s each on 16 vCPUs (AMD EPYC).", "r²SCAN+rVV10 single point on a slab, with a search for lower electronic states, 2 runs (96 to 99 atoms): 206 to 783 s each on 16 vCPUs (AMD EPYC, Intel Xeon).", "optB88-vdW single point on a slab, with a search for lower electronic states, 2 runs (96 to 99 atoms): 52 to 68 s each on 16 vCPUs (AMD EPYC).", "RPBE single point on a slab, with a search for lower electronic states, 2 runs (96 to 99 atoms): 39 to 68 s each on 16 vCPUs (AMD EPYC).", "rev-vdW-DF2 force constants of an adsorbate by finite differences in the DFT code (99 atoms): 578 s on 16 vCPUs (AMD EPYC)."]}